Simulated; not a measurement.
{"subject": "A step of wet etching: the Ge–O bond of Ge(GeH₃)₃–OGeH₃, attacked in water by HF, with 3 further water molecules", "context": "The cluster is a free molecule that stands for one site of germanium's native oxide, with no lattice to hold it. The etchant is met in dilute HF. Clusters and etchants are crossed systematically, so this needn't be a workable etch, and one step's rate isn't a film's etch rate.", "cluster_smiles": "[GeH3][Ge:1]([GeH3])([GeH3])[O:2][GeH3]", "etchant_smiles": "[FH:3]", "numbered_atoms": "1 is the centre, 2 leaves it, and 3 or an atom like it attacks. Protons on N, O, S and halogens are free to move, so the names are of the starting forms.", "total_charge": 0, "method": {"search": "A learned potential (OrbMol-v2), with a correction for the solvent that we fitted to DFT, searched at random for the complexes, intermediates and saddles, with protons passing directly or by way of the other molecules. It kept only paths on which the named etchant breaks the named bond, though a water may bind the centre too, and which leave the cluster's other bonds whole. So an attack by another of the molecules, on another bond or on a capping group may be faster. Most of that search ran on a quicker network that we taught to copy the potential, which then refined the lowest. All structures are closed shells, so no path by way of radicals, or of the solid's own electrons and holes, was searched.", "structures_and_vibrations": "B3LYP-D4 in PySCF, in a C-PCM continuum of water with SMD's radii (but at least 2 Å for metals), then converged the lowest candidates, followed each saddle downhill to both its ends by relaxations in short steps, and gave the vibrations, by differences of its forces. Its basis is def2-SVP on H to F, and def2-TZVP on heavier atoms without the main groups' f functions, with diffuse functions on N, chalcogens and halogens. Every structure, vibration and energy here is from DFT or beyond. ", "energies": "Final energies are single points by PySCF, in the def2-TZVPD basis with density fitting, in SMD's continuum of water at 25 °C, with SMD18's radii for Br and I and at least 2 Å for each metal. Elements past Kr have def2's scalar-relativistic core potentials, and there is no other relativity, no spin–orbit coupling and no counterpoise correction. The second continuum is C-PCM, with 1.2 times the van der Waals radii (1.32 Å for H, and at least 2.4 Å for metals) and no surface tensions. The values in a vacuum are on the same structures. There most ions with two or more negative charges don't bind their last electrons, which only the basis holds in.", "charges_and_bond_orders": "Charges, Wiberg's bond orders (both in intrinsic atomic orbitals) and frontier levels are ωB97M-V's in SMD. Atoms are numbered by their lines in that point's own structure, and angles are in degrees.", "free_energies": "A free energy adds to each method's energy the zero-point and thermal terms of a rigid rotor and harmonic oscillator, with Grimme's free-rotor entropy for soft modes, at 1 mol/L. Each state is the lowest arrangement that was found for it, with no symmetry number or entropy of conformers, so values are for one bond. Changes of conformer and of hydrogen bonds, the moves of protons away from an intermediate's centre or within the reactants' and products' complexes, and a metal's uptake of water are all taken to be fast.", "barriers_and_rates": "The barrier is the largest rise in free energy along the path, from the separate reactants, their complex, or any intermediate that is reached before that rise's top. B3LYP-D4, with estimated thermal terms, judges which minima off the path are so reached. But where such a minimum seemed deep enough to raise the barrier, and its way in lay within about 30 kJ/mol of that top, ωB97M-V at 25 °C settles it for all methods. Every method's barrier is along the path that is lowest by ωB97M-V, which needn't be its own lowest. Rates are Eyring's, with no tunnelling or recrossing. The continuum is that of pure water at 25 °C at every temperature, which is a rough stand-in for a hot or concentrated bath, and its own entropy is counted in the energy. Bringing molecules together costs a gas's entropy here, so a barrier from the separate reactants probably grows too fast with temperature, by roughly 15 kJ/mol in 100 K, and these rates give no reliable activation energy."}, "known_errors": "These calculations missed their check against measurements, in every method. On 31 measured rates of molecules in water, ωB97M-V's barriers are 13 kJ/mol (17%) off on average, which is over a hundredfold in rate. It orders 49 of 53 clearly different pairs of molecules' rates rightly, but its differences are about as far off as the measured ones are large. Against 19 etch rates of Si, Ge and their compounds, each taken as one site's barrier, it's 27 kJ/mol (30%) off, and orders only 16 of 21 clear pairs rightly, so it doesn't predict selectivities. Its 22 activation energies are 30 kJ/mol (51%) too low on average. No molecule tested an oxidation, fluoride's attack on Si, or any bond of Si or Ge but Si–O, and nothing tested HfO₂, ZrO₂, a low-k film or any III–V compound but AlN. In our own tests, three new searches in place of the one, with an earlier and less thorough way of following them up, moved 102 barriers by 4 kJ/mol (6%) on average, 13 of them by over 10, and by at most 26. Converging and vibrating the structures again in a triple-zeta basis on every atom moved 21 smaller cases' barriers by 1.2 kJ/mol (1.4%) on average, and by at most 4. The forces leave out the grid's response. Adding it, on a finer grid, moved 34 structures' free energies by 0.3 kJ/mol on average (0.4% of a typical barrier), and by at most 3.", "separate_reactants": {"about": "The zero of every level is the cluster alone at 1 mol/L, and the etchant together with its waters at 1 mol/L, each in the continuum.", "cluster": {"centre": "Ge3", "centre's_charge": 0.45, "centre's_neighbours": [{"atoms": "Ge3–O2", "group": "O(Ge), which leaves", "length_ang": 1.835, "bond_order": 0.74, "charge": -0.94, "hydrogen_bonds_accepted": 0}, {"atoms": "Ge3–Ge4", "group": "GeH₃", "length_ang": 2.442, "bond_order": 0.96, "charge": 0.28, "angle_from_the_leaving_atom": 103}, {"atoms": "Ge3–Ge5", "group": "GeH₃", "length_ang": 2.449, "bond_order": 0.95, "charge": 0.25, "angle_from_the_leaving_atom": 108}, {"atoms": "Ge3–Ge6", "group": "GeH₃", "length_ang": 2.45, "bond_order": 0.95, "charge": 0.25, "angle_from_the_leaving_atom": 108}], "highest_filled_eV": -8.904, "lowest_empty_eV": 1.01}, "etchant_with_its_waters": {"molecules": "HF + 3 H₂O", "highest_filled_eV": -11.694}}, "mechanism": "associative: the centre takes a new group, and the bond breaks afterwards", "lowest_path_found": [{"point": "the reactants' complex", "molecules": "Ge₅H₁₂O + HF + 3 H₂O", "free_energy_at_25_C_kJ_per_mol": {"ωB97M-V": 13.9, "PBE0-D3(BJ)": 10.9, "r²SCAN-D4": 13.8, "LC-ωPBE-D3(BJ)": 10.8, "ωB97M-V in C-PCM": 24.2}, "energy_without_thermal_terms_by_ωB97M-V_kJ_per_mol": -41.4, "centre": "Ge2", "centre's_charge": 0.42, "centre's_neighbours": [{"atoms": "Ge2–O5", "group": "O(Ge), which leaves", "length_ang": 1.861, "bond_order": 0.69, "charge": -0.87, "hydrogen_bonds_accepted": 2}, {"atoms": "Ge2–Ge1", "group": "GeH₃", "length_ang": 2.445, "bond_order": 0.97, "charge": 0.28, "angle_from_the_leaving_atom": 105}, {"atoms": "Ge2–Ge3", "group": "GeH₃", "length_ang": 2.448, "bond_order": 0.96, "charge": 0.27, "angle_from_the_leaving_atom": 106}, {"atoms": "Ge2–Ge4", "group": "GeH₃", "length_ang": 2.448, "bond_order": 0.96, "charge": 0.27, "angle_from_the_leaving_atom": 106}], "imaginary_modes_counted_as_real_per_cm": ["9i"]}, {"point": "held point 1", "what": "No clearly lower saddle was found for this part, in which Ge2–F7 forms. So B3LYP-D4 held that bond at a series of lengths, and relaxed each structure from its neighbour, starting from an arrangement that the learned potential had searched for. This is that scan's highest point.", "scan's_lengths_ang": [1.94, 2.06, 2.22, 2.38, 2.54, 2.7, 2.86, 3.02, 3.18, 3.34, 3.51], "scan's_B3LYP-D4_energies_above_a_minimum_with_the_bond_whole_kJ_per_mol": [8.3, 10.4, 14.8, 20.3, 26.0, 31.1, 36.2, 40.8, 44.8, 48.0, 48.8], "free_energy_at_25_C_kJ_per_mol": {"ωB97M-V": 66.9, "PBE0-D3(BJ)": 73.1, "r²SCAN-D4": 76.9, "LC-ωPBE-D3(BJ)": 63.4, "ωB97M-V in C-PCM": 107.7}, "energy_without_thermal_terms_by_ωB97M-V_kJ_per_mol": 15.1, "centre": "Ge2", "centre's_charge": 0.39, "centre's_neighbours": [{"atoms": "Ge2–O5", "group": "OH(Ge), which leaves", "length_ang": 1.951, "bond_order": 0.56, "charge": -0.75, "hydrogen_bonds_accepted": 0}, {"atoms": "Ge2–Ge1", "group": "GeH₃", "length_ang": 2.447, "bond_order": 0.96, "charge": 0.29, "angle_from_the_leaving_atom": 100}, {"atoms": "Ge2–Ge3", "group": "GeH₃", "length_ang": 2.448, "bond_order": 0.97, "charge": 0.3, "angle_from_the_leaving_atom": 100}, {"atoms": "Ge2–Ge4", "group": "GeH₃", "length_ang": 2.45, "bond_order": 0.97, "charge": 0.3, "angle_from_the_leaving_atom": 101}, {"atoms": "Ge2–F7", "group": "F", "length_ang": 3.507, "bond_order": 0, "charge": -0.76, "hydrogen_bonds_accepted": 2, "angle_from_the_leaving_atom": 179}]}, {"point": "intermediate 1", "what": "an adduct", "molecules": "Ge₅H₁₃OF + 3 H₂O", "free_energy_at_25_C_kJ_per_mol": {"ωB97M-V": 11.0, "PBE0-D3(BJ)": 25.0, "r²SCAN-D4": 20.6, "LC-ωPBE-D3(BJ)": 17.3, "ωB97M-V in C-PCM": 13.9}, "energy_without_thermal_terms_by_ωB97M-V_kJ_per_mol": -49.5, "centre": "Ge2", "centre's_charge": 0.45, "centre's_neighbours": [{"atoms": "Ge2–O5", "group": "OH(Ge), which leaves", "length_ang": 2.51, "bond_order": 0.17, "charge": -0.84, "hydrogen_bonds_accepted": 0}, {"atoms": "Ge2–Ge1", "group": "GeH₃", "length_ang": 2.447, "bond_order": 0.96, "charge": 0.28, "angle_from_the_leaving_atom": 82}, {"atoms": "Ge2–Ge3", "group": "GeH₃", "length_ang": 2.447, "bond_order": 0.96, "charge": 0.28, "angle_from_the_leaving_atom": 85}, {"atoms": "Ge2–Ge4", "group": "GeH₃", "length_ang": 2.446, "bond_order": 0.96, "charge": 0.28, "angle_from_the_leaving_atom": 87}, {"atoms": "Ge2–F7", "group": "F", "length_ang": 1.928, "bond_order": 0.45, "charge": -0.63, "hydrogen_bonds_accepted": 1, "angle_from_the_leaving_atom": 175}]}, {"point": "held point 2", "what": "No lower saddle was found for this part, in which Ge2–O5 breaks. In its place this is the structure relaxed with Ge2–O5 held apart, from which DFT falls to the bonded side when it's let go.", "force_left_on_that_bond_eV_per_ang": 0.1, "free_energy_at_25_C_kJ_per_mol": {"ωB97M-V": 17.4, "PBE0-D3(BJ)": 28.1, "r²SCAN-D4": 25.2, "LC-ωPBE-D3(BJ)": 23.0, "ωB97M-V in C-PCM": 23.1}, "energy_without_thermal_terms_by_ωB97M-V_kJ_per_mol": -35.7, "centre": "Ge2", "centre's_charge": 0.47, "centre's_neighbours": [{"atoms": "Ge2–O5", "group": "OH(Ge), which leaves", "length_ang": 3.457, "bond_order": 0, "charge": -0.9, "hydrogen_bonds_accepted": 0}, {"atoms": "Ge2–Ge1", "group": "GeH₃", "length_ang": 2.447, "bond_order": 0.96, "charge": 0.28, "angle_from_the_leaving_atom": 77}, {"atoms": "Ge2–Ge3", "group": "GeH₃", "length_ang": 2.45, "bond_order": 0.96, "charge": 0.28, "angle_from_the_leaving_atom": 69}, {"atoms": "Ge2–Ge4", "group": "GeH₃", "length_ang": 2.449, "bond_order": 0.96, "charge": 0.29, "angle_from_the_leaving_atom": 92}, {"atoms": "Ge2–F7", "group": "F", "length_ang": 1.863, "bond_order": 0.53, "charge": -0.59, "hydrogen_bonds_accepted": 1, "angle_from_the_leaving_atom": 164}]}, {"point": "the products' complex", "molecules": "Ge₄H₉F + GeH₄O + 3 H₂O", "free_energy_at_25_C_kJ_per_mol": {"ωB97M-V": 9.0, "PBE0-D3(BJ)": 18.3, "r²SCAN-D4": 16.9, "LC-ωPBE-D3(BJ)": 13.3, "ωB97M-V in C-PCM": 15.3}, "energy_without_thermal_terms_by_ωB97M-V_kJ_per_mol": -52.4, "centre": "Ge2", "centre's_charge": 0.49, "centre's_neighbours": [{"atoms": "Ge2–O5", "group": "OH(Ge), which leaves", "length_ang": 2.727, "bond_order": 0.1, "charge": -0.82, "hydrogen_bonds_accepted": 1}, {"atoms": "Ge2–Ge1", "group": "GeH₃", "length_ang": 2.445, "bond_order": 0.96, "charge": 0.28}, {"atoms": "Ge2–Ge3", "group": "GeH₃", "length_ang": 2.448, "bond_order": 0.96, "charge": 0.27}, {"atoms": "Ge2–Ge4", "group": "GeH₃", "length_ang": 2.441, "bond_order": 0.96, "charge": 0.28}, {"atoms": "Ge2–F7", "group": "F", "length_ang": 1.874, "bond_order": 0.51, "charge": -0.65, "hydrogen_bonds_accepted": 0}]}], "barrier": {"at_25_C_kJ_per_mol": {"ωB97M-V": 66.9, "PBE0-D3(BJ)": 73.1, "r²SCAN-D4": 76.9, "LC-ωPBE-D3(BJ)": 63.4, "ωB97M-V in C-PCM": 107.7}, "range_over_the_methods_kJ_per_mol": 44.3, "that_range_as_percent_of_ωB97M-V's_barrier": 66, "by_ωB97M-V_it_runs": "from the separate reactants to held point 1", "its_parts_by_ωB97M-V_kJ_per_mol": {"energy_in_a_vacuum": 202.2, "the_continuum": -187.1, "zero_point_energy": 3.6, "thermal_enthalpy": 4.2, "minus_T_times_entropy": 44.0}, "the_same_rise_by_the_structures'_B3LYP-D4_kJ_per_mol": 60.3}, "rates": [{"celsius": 25, "barrier_by_ωB97M-V_kJ_per_mol": 66.9, "log10_of_the_rate_per_second_with_1_mol_per_L_of_etchant": {"ωB97M-V": 1.1, "PBE0-D3(BJ)": 0.0, "r²SCAN-D4": -0.7, "LC-ωPBE-D3(BJ)": 1.7, "ωB97M-V in C-PCM": -6.1}, "log10_of_the_dilute_rate_constant_from_the_separate_reactants_by_ωB97M-V_L_per_mol_s": 1.1}, {"celsius": 80, "barrier_by_ωB97M-V_kJ_per_mol": 76.0, "log10_of_the_rate_per_second_with_1_mol_per_L_of_etchant": {"ωB97M-V": 1.6, "PBE0-D3(BJ)": 0.7, "r²SCAN-D4": 0.1, "LC-ωPBE-D3(BJ)": 2.1, "ωB97M-V in C-PCM": -4.4}}], "net_reaction": {"about": "That bond's reaction with the neutral reagent, between separate molecules in the continuum with no explicit water, each at 1 mol/L but for water, which is pure. Against eight measured equilibria, ωB97M-V's net reactions are 28 kJ/mol (109%) too favourable for the four in which HF replaces a borate's OH, and 6 (47%) off on average for the rest. Against the NBS tables (Wagman et al., J. Phys. Chem. Ref. Data 11, Suppl. 2, 1982), ωB97M-V in SMD hydrates a lone HF 14 kJ/mol (43%) too weakly, and a water 4 kJ/mol (16%) too strongly, which by itself makes the side with HF too high.", "smiles": "F + [GeH3][O][Ge]([GeH3])([GeH3])[GeH3] >> [F][Ge]([GeH3])([GeH3])[GeH3] + [OH][GeH3]", "free_energy_at_25_C_kJ_per_mol": {"ωB97M-V": -38.4, "PBE0-D3(BJ)": -34.3, "r²SCAN-D4": -38.9, "LC-ωPBE-D3(BJ)": -33.9, "ωB97M-V in C-PCM": -31.6}, "energy_without_thermal_terms_by_ωB97M-V_kJ_per_mol": -29.2}, "other_saddles_or_held_points": {"about": "These are the structures' own B3LYP-D4 energies, with no thermal terms, above the reactants' complex. None is on the paths above.", "list": [{"between": ["the reactants' complex", "a side reaction's product"], "is_a_saddle": false, "energy_kJ_per_mol": 56.1, "changing_bonds_ang": ["Ge–O 3.46"]}, {"between": ["intermediate 1", "a side reaction's product"], "is_a_saddle": true, "energy_kJ_per_mol": 56.2, "changing_bonds_ang": ["Ge–O 1.97", "Ge–F 3.18", "Ge–O 3.39"]}, {"between": ["the products' complex", "an adduct"], "is_a_saddle": true, "energy_kJ_per_mol": 63.7, "changing_bonds_ang": ["Ge–O 2.07", "O–H 1.54", "O–H 1.34", "O–H 1.03", "O–H 1.11"]}, {"between": ["the reactants' complex", "the products' complex"], "is_a_saddle": true, "energy_kJ_per_mol": 69.4, "changing_bonds_ang": ["Ge–O 2.02", "Ge–F 2.62"]}, {"between": ["the reactants' complex", "an adduct"], "is_a_saddle": false, "energy_kJ_per_mol": 94.6, "changing_bonds_ang": ["Ge–F 3.37"]}]}, "starts_in_the_search": 9840, "doubts": ["Some of these results are doubtful; see the notes after them."], "series": ["Ge–OGeH₃, with GeH₃ or OH on the centre, in which what changes is the number of OH groups on the centre", "Ge(GeH₃)₃–OGeH₃ with each etchant"], "structures_ang": {"the separate cluster": ["Ge 2.387 -1.507 -0.501", "O 1.353 -0.585 0.665", "Ge -0.249 0.225 0.286", "Ge -0.897 1.212 2.424", "Ge -1.813 -1.510 -0.451", "Ge 0.155 1.908 -1.448", "H 3.630 -1.904 0.311", "H 1.597 -2.738 -0.983", "H 2.737 -0.577 -1.678", "H -2.254 1.930 2.282", "H 0.157 2.238 2.891", "H -1.028 0.118 3.505", "H -3.243 -0.932 -0.512", "H -1.806 -2.697 0.536", "H -1.444 -2.039 -1.852", "H -1.063 2.850 -1.552", "H 0.382 1.256 -2.827", "H 1.399 2.751 -1.096"], "the reactants' complex": ["Ge -1.538 -1.006 -1.578", "Ge -0.783 -0.711 0.729", "Ge -2.548 0.216 2.149", "Ge 0.301 -2.701 1.656", "O 0.536 0.599 0.629", "Ge 1.430 1.283 2.071", "F 2.600 -2.186 -1.931", "O 2.238 0.152 -1.420", "O -0.386 2.627 -0.973", "O 0.782 1.601 -3.228", "H -0.381 -1.421 -2.505", "H -2.174 0.290 -2.116", "H -2.606 -2.119 -1.589", "H -2.887 1.649 1.689", "H -3.814 -0.657 2.029", "H -2.117 0.259 3.628", "H 1.712 -2.858 1.056", "H -0.534 -3.949 1.306", "H 0.421 -2.605 3.190", "H 0.403 2.051 2.917", "H 2.493 2.197 1.449", "H 2.033 0.095 2.836", "H 1.637 0.271 -0.638", "H 1.772 0.626 -2.156", "H 2.426 -1.207 -1.718", "H -1.353 2.559 -0.968", "H -0.082 1.914 -0.358", "H 0.148 1.013 -3.667", "H 0.271 2.016 -2.487"], "held point 1": ["Ge 0.336 2.111 -0.160", "Ge 0.059 -0.314 0.022", "Ge -2.197 -1.254 -0.111", "Ge 1.578 -1.501 1.535", "O 0.748 -0.868 -1.716", "Ge 2.501 -0.717 -2.379", "F -1.227 0.666 3.134", "O 1.060 1.435 3.952", "O -2.910 1.968 1.733", "O -1.063 -0.838 -3.553", "H -0.828 2.706 -0.975", "H 0.395 2.770 1.226", "H 1.660 2.363 -0.909", "H -3.143 -0.274 -0.828", "H -2.121 -2.571 -0.909", "H -2.718 -1.539 1.307", "H 2.710 -0.568 2.004", "H 2.181 -2.698 0.776", "H 0.786 -2.003 2.754", "H 2.768 -2.083 -3.015", "H 3.296 -0.431 -1.107", "H 2.440 0.442 -3.375", "H -1.776 -1.459 -3.330", "H 0.167 1.124 3.603", "H -2.718 1.773 0.805", "H -2.228 1.445 2.258", "H 0.034 -0.859 -2.444", "H -1.493 0.032 -3.585", "H 1.701 1.143 3.287"], "intermediate 1": ["Ge 1.110 2.124 -0.120", "Ge 0.516 0.047 1.028", "Ge -1.526 -1.286 0.825", "Ge 2.459 -1.152 1.907", "O 1.111 -0.935 -1.204", "Ge 1.379 -2.689 -1.642", "F -0.058 0.905 2.656", "O -2.635 1.539 -0.913", "O -0.890 0.239 -2.622", "O -2.029 2.500 1.633", "H 0.028 2.648 -1.079", "H 1.365 3.196 0.962", "H 2.414 1.910 -0.914", "H -1.292 -2.611 1.583", "H -2.697 -0.549 1.504", "H -1.899 -1.619 -0.628", "H 2.311 -2.668 1.673", "H 2.593 -0.895 3.422", "H 3.749 -0.676 1.208", "H 1.007 -2.840 -3.125", "H 0.486 -3.546 -0.731", "H 2.869 -2.930 -1.373", "H -1.652 3.390 1.560", "H -3.389 0.950 -0.756", "H -1.478 0.710 -1.980", "H -0.537 0.938 -3.192", "H 0.396 -0.529 -1.762", "H -1.338 1.975 2.094", "H -2.374 1.854 -0.015"], "held point 2": ["Ge -2.386 0.094 -0.491", "Ge -0.497 -1.449 -0.294", "Ge 1.644 -0.871 0.748", "Ge -0.194 -2.851 -2.279", "O 0.911 1.302 -1.844", "Ge 2.630 1.759 -2.199", "F -1.191 -2.635 0.964", "O -1.173 -1.143 3.294", "O -0.080 2.677 0.352", "O -0.505 1.512 2.825", "H -2.640 0.858 0.819", "H -2.155 1.085 -1.643", "H -3.625 -0.769 -0.812", "H 1.706 0.566 1.279", "H 1.858 -1.857 1.915", "H 2.762 -1.081 -0.291", "H 0.777 -4.007 -1.967", "H -1.542 -3.435 -2.747", "H 0.401 -1.985 -3.406", "H 3.130 0.648 -3.134", "H 2.636 3.133 -2.898", "H 3.418 1.808 -0.879", "H -2.045 -1.179 3.715", "H -1.243 -1.739 2.521", "H -0.753 0.563 2.932", "H 0.561 1.766 -1.046", "H -0.945 3.027 0.093", "H -0.246 2.203 1.203", "H -1.212 2.003 3.270"], "the products' complex": ["Ge -2.255 -2.065 0.775", "Ge -1.929 -0.068 -0.596", "Ge -1.438 2.013 0.596", "Ge -1.046 -0.252 -2.865", "O 0.705 -0.634 -0.171", "Ge 1.522 -2.228 -0.558", "F -3.734 0.260 -0.977", "O 1.003 -0.026 2.470", "O 2.318 1.434 -0.894", "O 2.665 2.045 1.763", "H -3.505 -1.834 1.651", "H -2.503 -3.304 -0.109", "H -1.048 -2.337 1.690", "H -1.439 1.795 2.123", "H -0.084 2.611 0.179", "H -2.552 3.027 0.254", "H -2.180 -0.014 -3.887", "H -0.446 -1.649 -3.110", "H 0.053 0.805 -3.091", "H 2.361 -2.612 0.673", "H 0.375 -3.214 -0.803", "H 2.389 -2.000 -1.804", "H 1.257 0.125 -0.494", "H 0.160 0.303 2.817", "H 0.804 -0.293 1.536", "H 1.770 2.121 -1.303", "H 2.478 1.753 0.030", "H 2.050 1.348 2.104", "H 2.248 2.887 2.001"]}, "notes_on_the_results": {"doubts": ["The highest point of the climb is held point 1, and no saddle, so the barrier is only a rough one."]}, "run_times": ["search by a learned potential (OrbMol-v2) plus a model of solvation (29 atoms): 877 s on 32 vCPUs (AMD EPYC).", "convergence of saddles, with the descents to their ends, by B3LYP-D4 in C-PCM water, in PySCF, 11 runs (29 atoms): 430 to 3,459 s each on 16 vCPUs (AMD EPYC, Intel Xeon).", "relaxation of the lowest candidates by B3LYP-D4 in C-PCM water, in PySCF, 3 runs (29 atoms): 830 to 969 s each on 16 vCPUs (AMD EPYC).", "vibrations by B3LYP-D4 in C-PCM water, in PySCF, 6 runs (29 atoms): 1,009 to 1,542 s each on 32 vCPUs (AMD EPYC, Intel Xeon).", "def2-TZVPD single points in PySCF, in four functionals in SMD water, and in ωB97M-V also in C-PCM and a vacuum, 7 runs (29 atoms): 721 to 1,087 s each on 8 vCPUs (AMD EPYC, Intel Xeon).", "search by a learned potential (OrbMol-v2) plus a model of solvation, 6 runs (11 to 29 atoms): 25 to 744 s each on 16 vCPUs (AMD EPYC).", "relaxed scan of a bond by B3LYP-D4 in C-PCM water, in PySCF (29 atoms): 859 s on 16 vCPUs (AMD EPYC).", "relaxation of the lowest candidates by B3LYP-D4 in C-PCM water, in PySCF, 2 runs (14 to 18 atoms): 65 to 352 s each on 8 vCPUs (AMD EPYC).", "vibrations by B3LYP-D4 in C-PCM water, in PySCF, 2 runs (14 to 18 atoms): 234 to 537 s each on 16 vCPUs (AMD EPYC, Intel Xeon).", "relaxation of the lowest candidates by B3LYP-D4 in C-PCM water, in PySCF, 7 runs (2 to 11 atoms): 12 to 117 s each on 4 vCPUs (AMD EPYC, Intel Xeon).", "vibrations by B3LYP-D4 in C-PCM water, in PySCF, 4 runs (2 to 11 atoms): 7 to 113 s each on 4 vCPUs (AMD EPYC, Intel Xeon).", "def2-TZVPD single points in PySCF, in four functionals in SMD water, and in ωB97M-V also in C-PCM and a vacuum, 6 runs (2 to 18 atoms): 11 to 610 s each on 4 vCPUs (AMD EPYC, Intel Xeon).", "search by a learned potential (OrbMol-v2) plus a model of solvation, 2 runs (2 to 6 atoms): 11 to 14 s each on 4 vCPUs (AMD EPYC)."]}